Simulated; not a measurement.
{"property": "core-level binding energies and their shifts (XPS)", "surface": "bare amorphous InGaZnO₄", "species": "CoCp(CO)2 (dicarbonyl(cyclopentadienyl)cobalt), adsorbed whole. Its Co is bonded to 1 Ga of the surface; 1 of its C is bonded to 1 O of the surface; 1 of its O is bonded to 1 Zn of the surface. Within the slab 1 Ga–O bond opened.", "structure_from": "r²SCAN+rVV10 in our DFT code relaxed it, after a search with a learned potential. It's the lowest structure found in which the adsorbate stays whole, and its reactions, which may lead lower, weren't searched for. In that functional it lies at -2.43 eV from the clean slab and the free adsorbate.", "slab": "The slab was cut from a glass that the learned potential PET-MAD-S 1.6 quenched from the melt, and that r²SCAN+rVV10 relaxed to zero stress. Its lower part is held, and carries three split water molecules. That potential placed the water, and annealed the slab, and r²SCAN+rVV10 then chose among several forms. Here its cell has 53 O, 12 Zn, 12 In, 12 Ga, 11 H, Co and 7 C in all, on 1.16 nm², which makes 0.86 of the added species per nm². This is one patch of 1.2 nm² of one glass, whose sites differ from each other and from other patches'.", "definition": "A binding energy is the energy that takes one electron out of that atom's core shell, with the other electrons relaxed and the nuclei held, as in the main line of an X-ray photoelectron spectrum (XPS). It counts from the clean face's vacuum level, with the substrate's own lines held where they are on the clean face, as spectra are aligned in practice. A measured spectrum counts from the sample's Fermi level, and so lies several eV lower, so it's the distances between the lines here, the substrate's included, that compare with one. A shift is this line less the other, so that a positive one is a higher binding energy. Its initial-state part is the change in the depth of the shell's Kohn–Sham level without a hole, and its final-state part is the rest, which is negative where the hole is better screened. Satellites, multiplets and vibrations are left out.", "method": "Plane-wave PAW DFT in VASP 6.6.1, in r²SCAN, HSE06 and PBEsol, all on that one structure, with a cutoff of 450 eV, real-space projectors, Gaussian smearing of 0.05 eV, the Γ point, and the Coulomb kernel cut off across the vacuum. The PAW files are O, Zn, In_d, Ga_d, H, Co and C. Each energy is the difference of two self-consistent total energies, with and without the hole (ΔSCF). The hole is spherical and has no spin, and the rest of the core is frozen. The runs have no spin. The electron leaves the slab. Our own classical correction turns the thin slab, with a hole in every cell, into a thick solid with one hole. It treats the hole as a charge in a layered dielectric (after Komsa and Pasquarello, Phys. Rev. Lett. 110, 095505, 2013), whose permittivity is the slab's own answer to a field in r²SCAN. With a hole the bands' fillings are held, with few or no empty bands, so VASP's warnings of too few bands and of their order are expected. The energy is minimised until a step gains under 3 meV, or for at most 16 steps (twice, if those still gain over 30), in PBEsol from the ground state's orbitals, and then in each other functional from the last one's. That aims at the state which grows out of the ground state, though where the hole pulls an empty level down, electrons can drift into it. Charges are Bader's, from critic2, and count the hole's own. They're only a rough guide to a shift, since a hole makes its atom's basin swell, and the border between two atoms of one element moves easily. So a species' gain of Bader electrons overstates what the hole draws from the slab, most of all where its atom is bonded to the surface. A bond here is a distance within about 0.4 Å of the sum of two covalent radii.", "scale": "The calculation gives only differences, so each functional is made to match one measured line of each element, which no shift depends on: Co 2p3/2 at 778.06 eV from the Fermi level in CoTe₂ (as given by Shelke et al., 2025), with HSE06 made to match r²SCAN on CoCp(CO)2 gas instead; O 1s at 539.9 eV in H2O gas (as given by Ozaki et al., 2016); C 1s at 290.84 eV in CH4 gas (as given by Wang and Chong, 2025); Zn 2p3/2 at 1021.8 eV from the Fermi level in zinc (as given by the X-Ray Data Booklet), with HSE06 made to match r²SCAN on ZnMe2 gas instead; Ga 2p3/2 at 1116.4 eV from the Fermi level in gallium (as given by the X-Ray Data Booklet), with HSE06 made to match r²SCAN on GaMe3 gas instead; In 3d5/2 at 443.9 eV from the Fermi level in indium (as given by the X-Ray Data Booklet), with HSE06 made to match r²SCAN on InMe3 gas instead. ", "known_errors": "Our lab check was on OH, water and small molecules on oxides, half of them on TiO₂. r²SCAN missed 14 measured shifts between two lines of one element in one sample by 0.30 eV on average, or 11% of their mean size (HSE06 by 0.31 eV and PBEsol by 0.29 eV), and by 1.1 at most, and had the right sign in 14 of the 14 of 0.2 eV or more. It missed 4 distances between lines of unlike elements by 0.34 eV on average, or 0.16% (HSE06 by 0.26 eV and PBEsol by 0.53 eV), and by 0.5 at most. That met our own marks. It had no case like this one, with such a species on this sort of substrate, so these values' errors may be larger. A transition metal's own line in a compound is less sure: r²SCAN missed 6 measured shifts of Ti, Cr, Fe and Co between gases by 0.45 eV on average, or 18% (HSE06 by 0.30 eV). The scale of Co, Zn, Ga and In is set in a metallic crystal, and carries over to other materials less well. On such scales r²SCAN's binding energies of gases were off from measurements by -0.1 to +0.1 eV for Sn, -1.2 to -0.3 eV for Ti, -1.1 to -0.3 eV for Cr, +0.3 to +0.4 eV for Fe and +0.2 to +0.9 eV for Co (at most 0.3%), and no other element was tested. A distance between such a line and another element's has that error too, and shifts between like compounds should be surer. On the molecules by which we chose the PAW files, r²SCAN's shifts differed on average from those of all-electron PySCF, whose whole core relaxes, by 0.04 eV for Co (5%; 2 molecules; 0.17 eV in the final-state part alone), 0.03 eV for O (2%; 8 molecules; 0.05 eV in the final-state part alone), 0.05 eV for C (1%; 10 molecules; 0.03 eV in the final-state part alone), 0.14 eV for Zn (6%; 3 molecules; 0.29 eV in the final-state part alone), 0.04 eV for Ga (2%; 4 molecules; 0.29 eV in the final-state part alone) and 0.04 eV for In (2%; 3 molecules; 0.08 eV in the final-state part alone). In tests on a few insulators and semiconductors, a line moved by 0.03 eV on average and 0.16 at most with the holes twice as far apart, at the same coverage (21 holes, in PBEsol); by 0.03 eV on average and 0.10 at most with a thicker slab (9 holes, in PBEsol); by 0.01 eV on average and 0.08 at most with a finer k-mesh (15 holes, in PBEsol); by 0.03 eV on average and 0.13 at most with a cutoff of 600 eV and exact projectors (9 holes, in r²SCAN). Between our thin slabs of one compound, the distance of the substrate's own lines from each other varies by up to about 0.4 eV (0.7 in SrTiO₃). No shift of a surface species from a free molecule was checked against measurements, and such a one also has the error of the face's vacuum level. The lines are for this coverage, and include the field of the species in the other cells. In three PBEsol tests outside metals, a quarter of the coverage moved a line by 0.14 to 0.37 eV, or 14 to 27% of the species' change to the vacuum level. A line also depends on its structure: bonds 0.02 Å shorter moved one molecule's Hf 4f by 0.22 eV.", "substrate": {"about": "Its own lines are of a hole on one atom near the clean slab's middle, which is only 5 Å under its outermost atoms, moved by their initial-state shifts to the mean of that element's atoms there.", "binding_energy_eV": {"In 3d5/2": {"r²SCAN": 450.38, "HSE06": 450.5, "PBEsol": 450.19}, "Ga 2p3/2": {"r²SCAN": 1123.01, "HSE06": 1123.15, "PBEsol": 1122.76}, "Zn 2p3/2": {"r²SCAN": 1027.16, "HSE06": 1027.3, "PBEsol": 1027.0}, "O 1s": {"r²SCAN": 536.04, "HSE06": 536.05, "PBEsol": 536.09}}, "standard_deviation_of_those_atoms'_levels_in_r²SCAN_eV": {"In": 0.25, "Ga": 0.2, "Zn": 0.23, "O": 0.27}, "electronic_permittivity_in_the_slab's_middle_in_r²SCAN": 4.1, "change_of_the_vacuum_level_from_the_clean_face's_in_r²SCAN_eV": -0.76}, "lines": [{"line": "Co 2p3/2", "atom": "Co1", "which_is": "Co in CoCp(CO)2, bonded to 7 C, and to Ga of the surface", "atoms_like_it_with_itself": 1, "bond_lengths_ang": {"C": "1.72 to 2.09", "surface Ga": [2.3]}, "height_over_the_clean_face's_outermost_heavy_atom_ang": 0.3, "binding_energy_eV": {"r²SCAN": 786.49, "HSE06": 786.68, "PBEsol": 786.28}, "shifts": [{"from": "free CoCp(CO)2's Co bonded to 7 C", "eV": {"r²SCAN": 0.02, "HSE06": 0.2, "PBEsol": -0.15}, "initial-state_part_in_r²SCAN_eV": 1.4, "final-state_part_in_r²SCAN_eV": -1.38}], "in_r²SCAN": {"bader_charge_without_and_with_the_hole_e": [0.47, 0.35], "species'_gain_of_bader_electrons_with_the_hole": 0.37, "correction_for_the_hole's_images_already_included_eV": 2.83}}, {"line": "O 1s", "atom": "O2", "which_is": "O in CoCp(CO)2, bonded to C, and to Zn of the surface", "atoms_like_it_with_itself": 1, "bond_lengths_ang": {"C": [1.27], "surface Zn": [2.02]}, "height_over_the_clean_face's_outermost_heavy_atom_ang": 0.0, "binding_energy_eV": {"r²SCAN": 537.31, "HSE06": 537.29, "PBEsol": 537.32}, "shifts": [{"from": "the substrate's own line", "eV": {"r²SCAN": 1.27, "HSE06": 1.25, "PBEsol": 1.23}, "initial-state_part_in_r²SCAN_eV": 0.69, "final-state_part_in_r²SCAN_eV": 0.58}, {"from": "free CoCp(CO)2's O bonded to C", "eV": {"r²SCAN": -1.71, "HSE06": -1.81, "PBEsol": -1.76}, "initial-state_part_in_r²SCAN_eV": -0.37, "final-state_part_in_r²SCAN_eV": -1.34}], "in_r²SCAN": {"bader_charge_without_and_with_the_hole_e": [-1.25, -0.75], "species'_gain_of_bader_electrons_with_the_hole": 0.3, "correction_for_the_hole's_images_already_included_eV": 2.82}}, {"line": "C 1s", "atom": "C3", "which_is": "C in CoCp(CO)2, bonded to O and Co, and to O of the surface", "atoms_like_it_with_itself": 1, "bond_lengths_ang": {"O": [1.27], "Co": [1.89], "surface O": [1.32]}, "height_over_the_clean_face's_outermost_heavy_atom_ang": 0.2, "doubt": "Its energy was slow to settle, probably as electrons drifted into a level that the hole pulls down. So every functional's value may include some or all of that transfer, and a measured line may be split, or lie higher. ", "binding_energy_eV": {"r²SCAN": 293.27, "HSE06": 293.61, "PBEsol": 293.2}, "shifts": [{"from": "free CoCp(CO)2's C bonded to O and Co", "eV": {"r²SCAN": 0.44, "HSE06": 0.39, "PBEsol": 0.34}, "initial-state_part_in_r²SCAN_eV": 1.91, "final-state_part_in_r²SCAN_eV": -1.47}], "in_r²SCAN": {"bader_charge_without_and_with_the_hole_e": [1.35, 0.4], "species'_gain_of_bader_electrons_with_the_hole": 0.84, "correction_for_the_hole's_images_already_included_eV": 2.83}}, {"line": "O 1s", "atom": "O4", "which_is": "O in CoCp(CO)2, bonded to C", "atoms_like_it_with_itself": 1, "bond_lengths_ang": {"C": [1.15]}, "height_over_the_clean_face's_outermost_heavy_atom_ang": 0.2, "binding_energy_eV": {"r²SCAN": 539.17, "HSE06": 539.38, "PBEsol": 539.04}, "shifts": [{"from": "the substrate's own line", "eV": {"r²SCAN": 3.13, "HSE06": 3.33, "PBEsol": 2.96}, "initial-state_part_in_r²SCAN_eV": 2.27, "final-state_part_in_r²SCAN_eV": 0.86}, {"from": "free CoCp(CO)2's O bonded to C", "eV": {"r²SCAN": 0.14, "HSE06": 0.26, "PBEsol": -0.05}, "initial-state_part_in_r²SCAN_eV": 1.2, "final-state_part_in_r²SCAN_eV": -1.06}], "in_r²SCAN": {"bader_charge_without_and_with_the_hole_e": [-1.14, -0.68], "species'_gain_of_bader_electrons_with_the_hole": 0.25, "correction_for_the_hole's_images_already_included_eV": 2.87}}, {"line": "C 1s", "atom": "C5", "which_is": "C in CoCp(CO)2, bonded to H, 2 C and Co", "atoms_like_it_with_itself": 5, "bond_lengths_ang": {"H": [1.08], "C": [1.42, 1.43], "Co": [2.07]}, "height_over_the_clean_face's_outermost_heavy_atom_ang": 1.7, "binding_energy_eV": {"r²SCAN": 290.87, "HSE06": 290.97, "PBEsol": 290.85}, "shifts": [{"from": "free CoCp(CO)2's C bonded to H, 2 C and Co", "eV": {"r²SCAN": -0.03, "HSE06": 0.1, "PBEsol": -0.17}, "initial-state_part_in_r²SCAN_eV": 1.04, "final-state_part_in_r²SCAN_eV": -1.07}], "in_r²SCAN": {"bader_charge_without_and_with_the_hole_e": [-0.08, -1.2], "species'_gain_of_bader_electrons_with_the_hole": 0.27, "range_of_the_like_atoms'_initial-state_shifts_from_this_one_eV": [-0.11, 0.01], "correction_for_the_hole's_images_already_included_eV": 2.98}}, {"line": "C 1s", "atom": "C6", "which_is": "C in CoCp(CO)2, bonded to O and Co", "atoms_like_it_with_itself": 1, "bond_lengths_ang": {"O": [1.15], "Co": [1.72]}, "height_over_the_clean_face's_outermost_heavy_atom_ang": 0.2, "doubt": "Its energy was slow to settle, probably as electrons drifted into a level that the hole pulls down. So every functional's value may include some or all of that transfer, and a measured line may be split, or lie higher. ", "binding_energy_eV": {"r²SCAN": 292.96, "HSE06": 293.53, "PBEsol": 292.81}, "shifts": [{"from": "free CoCp(CO)2's C bonded to O and Co", "eV": {"r²SCAN": 0.13, "HSE06": 0.3, "PBEsol": -0.06}, "initial-state_part_in_r²SCAN_eV": 1.19, "final-state_part_in_r²SCAN_eV": -1.06}], "in_r²SCAN": {"bader_charge_without_and_with_the_hole_e": [0.99, 0.4], "species'_gain_of_bader_electrons_with_the_hole": 0.3, "correction_for_the_hole's_images_already_included_eV": 2.86}}, {"line": "Zn 2p3/2", "atom": "Zn7", "which_is": "surface Zn bonded to 3 O, and to O of the species", "atoms_like_it_with_itself": 1, "bond_lengths_ang": {"O": [1.93, 1.93, 2.05], "species O": [2.02]}, "height_over_the_clean_face's_outermost_heavy_atom_ang": -1.6, "binding_energy_eV": {"r²SCAN": 1027.37, "HSE06": 1027.51, "PBEsol": 1027.24}, "shifts": [{"from": "the substrate's own line", "eV": {"r²SCAN": 0.21, "HSE06": 0.22, "PBEsol": 0.24}, "initial-state_part_in_r²SCAN_eV": 0.02, "final-state_part_in_r²SCAN_eV": 0.19}], "in_r²SCAN": {"bader_charge_without_and_with_the_hole_e": [1.34, 1.94], "correction_for_the_hole's_images_already_included_eV": 2.63}}, {"line": "O 1s", "atom": "O8", "which_is": "surface O bonded to Ga, and to C of the species", "atoms_like_it_with_itself": 1, "bond_lengths_ang": {"Ga": [1.86], "species C": [1.32]}, "height_over_the_clean_face's_outermost_heavy_atom_ang": 0.4, "binding_energy_eV": {"r²SCAN": 537.41, "HSE06": 537.44, "PBEsol": 537.44}, "shifts": [{"from": "the substrate's own line", "eV": {"r²SCAN": 1.37, "HSE06": 1.4, "PBEsol": 1.36}, "initial-state_part_in_r²SCAN_eV": 0.64, "final-state_part_in_r²SCAN_eV": 0.73}], "in_r²SCAN": {"bader_charge_without_and_with_the_hole_e": [-1.22, -0.72], "correction_for_the_hole's_images_already_included_eV": 2.82}}, {"line": "Ga 2p3/2", "atom": "Ga9", "which_is": "surface Ga bonded to 3 O, and to Co of the species", "atoms_like_it_with_itself": 1, "bond_lengths_ang": {"O": [1.84, 1.85, 1.93], "species Co": [2.3]}, "height_over_the_clean_face's_outermost_heavy_atom_ang": -1.9, "binding_energy_eV": {"r²SCAN": 1122.55, "HSE06": 1122.65, "PBEsol": 1122.38}, "shifts": [{"from": "the substrate's own line", "eV": {"r²SCAN": -0.46, "HSE06": -0.5, "PBEsol": -0.37}, "initial-state_part_in_r²SCAN_eV": -0.1, "final-state_part_in_r²SCAN_eV": -0.36}], "in_r²SCAN": {"bader_charge_without_and_with_the_hole_e": [1.48, 1.68], "correction_for_the_hole's_images_already_included_eV": 2.68}}], "agreement_of_the_functionals": {"shifts_whose_sign_they_agree_on": 7, "shifts_whose_sign_they_disagree_on": 1, "other_shifts_within_0.1_eV_of_zero_in_one_or_more": 3, "their_mean_span": "0.19 eV, or 24% of the shifts' mean size"}, "clean_face's_top_atoms'_binding_energies_in_r²SCAN_eV": ["Ga bonded to 4 O, 2.5 Å deep: 1122.68", "Ga bonded to 4 O, 1.2 Å deep: 1123.17", "Zn bonded to 3 O, 3.0 Å deep: 1027.48", "Zn bonded to 3 O, 1.9 Å deep: 1028.13", "O bonded to Ga and In, 0.0 Å deep: 535.19", "O bonded to 2 Ga and Zn, 3.1 Å deep: 536.43", "O bonded to Zn and 2 Ga, 0.9 Å deep: 537.14", "O bonded to Ga, Zn and In, 2.0 Å deep: 536.06", "O bonded to Ga, Zn and In, 2.1 Å deep: 536.50", "O bonded to 3 Ga, 2.8 Å deep: 535.98", "O bonded to 3 Ga, 1.5 Å deep: 537.15", "O bonded to 2 Ga, 0.4 Å deep: 535.70"], "structure": {"about": "In Å, with z along the outward normal. The atoms with lines are numbered, and the rest of the species and the slab's nearest atoms follow.", "cell_ang": [[10.829, 0.0, 0.0], [0.318, 10.751, 0.0], [0.0, 0.0, 25.0]], "atoms": ["Co1 0.00 0.00 0.00", "O2 2.80 0.21 -0.29", "C3 1.81 -0.55 -0.06", "O4 -1.07 -2.66 -0.14", "C5 0.24 1.54 1.37", "C6 -0.62 -1.61 -0.06", "Zn7 3.16 1.40 -1.88", "O8 2.03 -1.84 0.08", "Ga9 0.55 -0.21 -2.22", "C 0.13 2.06 0.05", "C -1.14 1.69 -0.49", "C -1.80 0.92 0.50", "C -0.96 0.83 1.65", "H 0.87 2.66 -0.47", "H -1.51 1.96 -1.46", "H -2.76 0.43 0.37", "H -1.18 0.29 2.56", "H 1.09 1.64 2.02", "O 1.49 1.24 -2.85", "O -0.49 -0.83 -3.62", "Ga 2.57 -2.65 -1.51", "O 1.76 -1.62 -2.74", "O 3.55 3.26 -2.21", "O 4.53 0.18 -2.80", "O -1.49 3.06 -3.76", "O 7.24 -0.58 -1.91", "O -1.88 4.67 -1.20", "O 0.70 4.27 -2.69", "Ga 0.89 -1.84 -4.49", "O 4.42 -2.63 -1.40", "Ga -1.13 4.66 -2.81", "Ga 4.00 -0.06 -4.56", "Zn -2.35 -0.86 -3.35", "Zn -4.33 1.03 -2.65", "O -4.44 2.87 -2.62", "O 3.05 6.25 -1.73", "Ga 2.45 4.70 -2.56", "In -6.03 3.40 -3.97", "In -3.83 4.39 -1.39", "O 4.11 1.70 -5.12", "In 0.60 2.63 -4.08", "Zn 5.56 -1.31 -1.88"]}, "run_times": ["the ground state of a slab in VASP, in PBEsol and then r²SCAN and then HSE06, with its answer to a field (108 atoms): 2,049 s on 16 vCPUs (Intel Xeon).", "a core hole of a slab in VASP, in PBEsol and then r²SCAN and then HSE06, 9 runs (108 atoms): 1,120 to 2,069 s each on 16 vCPUs (AMD EPYC, Intel Xeon)."]}